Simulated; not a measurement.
{"formula": "Ni(C2H8N2)(C2O4)", "space_group": "C2/m", "property": "dielectric response", "method": {"name": "r²SCAN+rVV10 finite displacements for the vibrations and the Born charges, by forces and Berry phases, and HSE06 perturbation theory for the electronic permittivity, at 0 K, in its magnetic order and averaged over that order's domains", "program": "dft", "known_error": "In our tests of this method on magnetic insulators in which HSE06 gave a value, most of them with a U, the electronic permittivity was typically 5% from the measured one (12 crystals, whose mean errors reached 10%), and the static one typically 7% (15, many measured at room temperature, whose mean errors reached 21%), but no tested crystal was molecular or hydrogen-bonded or was made of layers or chains."}, "notes": ["Perturbation theory here doesn't take r²SCAN with spin, so the electronic permittivity is HSE06's, on the same structure.", "Harmonic stretches of bonds to H lie several per cent above the real ones.", "Any group that turns in the real crystal, and would add to the static permittivity, is held here in one orientation.", "The indices and the reflectance, at normal incidence, hold well below the gap and above the vibrations, and the polarisability is by Clausius and Mossotti's relation. A single permittivity is a mean over directions, and the single index and the reflectance follow from the mean electronic permittivity. The principal indices are listed lowest first, and the birefringence is their spread.", "Tensors have x along a and y in the plane of a and b, and a Born tensor is that of the atom at its site's listed position, with a row for each direction of the field. An element's sites are numbered in the structure's order.", "The listed frequencies are harmonic, at Γ and transverse, with each degenerate set given once. Stability away from Γ wasn't calculated.", "The remaining notes are on the crystal's structure and ground state.", "Without a U, the gap in r²SCAN+rVV10 of a compound with moments on an open d shell can be several times too narrow.", "r²SCAN+rVV10 can choose the wrong magnetic order, or give one to a crystal that really has none."], "structure": {"cell": {"a": 7.516, "b": 8.234, "c": 5.368, "beta": 109.41}, "sites": [["N", "4i", 0.2968, 0, 0.1369], ["H", "8j", 0.1505, 0.3921, 0.1845], ["H", "8j", 0.1588, 0.4002, 0.746], ["Ni", "2a", 0, 0, 0], ["C", "4h", 0, 0.094, 0.5], ["C", "4i", 0.3931, 0, 0.9384], ["O", "8j", 0.0047, 0.1637, 0.2942]], "relaxed_in": "r²SCAN+rVV10", "starting_structure": "a measured one from the Crystallography Open Database"}, "values": {"static_permittivity": 3.71, "electronic_permittivity": 2.67, "ionic_permittivity": 1.04, "refractive_index": 1.63, "principal_refractive_indices": [1.566, 1.581, 1.748], "birefringence": 0.182, "reflectance_below_the_gap": 0.058, "electronic_polarisability_Å3_per_formula_unit": 13.4, "static_permittivity_tensor": [[3.61, 0, -0.49], [0, 3.4, 0], [-0.49, 0, 4.12]], "electronic_permittivity_tensor": [[2.6, 0, -0.21], [0, 2.45, 0], [-0.21, 0, 2.96]], "born_charges_e": [{"site": "N", "mean": -0.69, "tensor": [[-1.13, 0, 0.04], [0, -0.42, 0], [0.07, 0, -0.51]]}, {"site": "H1", "mean": 0.03, "tensor": [[0.06, 0.07, 0.01], [0.09, 0.04, 0.06], [0, 0.09, -0.02]]}, {"site": "H2", "mean": 0.27, "tensor": [[0.29, 0.02, 0.05], [0.05, 0.39, 0.01], [-0.01, 0.06, 0.15]]}, {"site": "Ni", "mean": 1.83, "tensor": [[1.97, 0, -0.24], [0, 1.11, 0], [-0.32, 0, 2.41]]}, {"site": "C1", "mean": 1.57, "tensor": [[0.77, 0, -0.78], [0, 0.95, 0], [-0.95, 0, 2.99]]}, {"site": "C2", "mean": 0.31, "tensor": [[0.35, 0, -0.36], [0, 0.21, 0], [-0.13, 0, 0.36]]}, {"site": "O", "mean": -1.35, "tensor": [[-0.83, -0.17, 0.55], [-0.04, -1.08, 0.07], [0.59, 0.63, -2.15]]}], "infrared_active_frequencies_cm-1": [150, 160, 217, 220, 225, 259, 304, 319, 404, 454, 466, 647, 785, 820, 1029, 1108, 1116, 1344, 1347, 1411, 1507, 1599, 1643, 3073, 3135, 3399, 3474], "permittivity_that_each_adds": [0.01, 0.05, 0.16, 0.14, 0.03, 0.06, 0.01, 0.22, 0.03, 0.06, 0.02, 0.02, 0.03, 0.0, 0.03, 0.0, 0.02, 0.0, 0.02, 0.0, 0.0, 0.05, 0.08, 0.0, 0.0, 0.0, 0.0], "other_optical_frequencies_cm-1": [113, 136, 193, 211, 264, 268, 501, 545, 594, 634, 850, 902, 988, 991, 1072, 1195, 1324, 1379, 1395, 1452, 1494, 1636, 1644, 3058, 3113, 3403, 3472], "highest_polar_longitudinal_frequency_cm-1": 3482}, "ground_state": {"method": "r²SCAN+rVV10", "program": "dft", "energy_above_hull_meV_per_atom": 88, "magnetic_order": "antiferromagnetic"}, "notes_on_the_results": {"notes": ["Light that passes straight through the layers has indices of 1.581 and 1.748, which differ by 0.167.", "For a field straight across the layers the static permittivity is 3.40. Of the 1.04 that the ions add to the mean permittivity, 0.22 comes from the vibration at 319 cm⁻¹ (kinetic energy 61% Ni, 26% O and 10% C), 0.16 from that at 217 cm⁻¹ (40% Ni, 38% O and 14% C) and 0.14 from that at 220 cm⁻¹ (46% N, 25% H and 19% O). The polar vibrations' mean frequency, weighted by what each adds and taken over inverse squares, is 286 cm⁻¹.", "The lowest optical vibration's kinetic energy is 36% O, 32% N and 25% H, and the highest one's 92% H.", "The structure's symmetry forbids piezoelectricity.", "For comparison, the crystal was relaxed again and calculated wholly in PBEsol, with a U of 6.2 eV on Ni, without dispersion forces. Its volume there is 4.7% larger, and its space group is P-1. Its gap on the k-mesh is then 2.55 eV. That gives a mean electronic permittivity of 2.79 and a static one of 3.92, with the lowest vibration at 115 cm⁻¹. That relaxation, and any run in PBEsol with phonons or Berry phases, count in this record's times, but not in its values."]}, "run_times": {"this_property": ["r²SCAN+rVV10 finite-difference Γ-point phonons with their ground state (38 atoms, 48 k-points, spin-polarised): 10 min on 16 vCPUs (AMD EPYC).", "r²SCAN+rVV10 single point with Berry-phase polarisation, 58 runs (38 atoms, 120 k-points, spin-polarised): 15 to 46 s each on 16 vCPUs, summing to 34 min.", "HSE06 single point (38 atoms, 18 k-points, spin-polarised): 38 s on 16 vCPUs (AMD EPYC).", "HSE06 DFPT permittivity and Born charges with their ground state (38 atoms, 18 k-points, further k-points of its own for the field's response, spin-polarised): 3.3 min on 32 vCPUs (AMD EPYC).", "PBEsol+U single point (38 atoms, 36 k-points, spin-polarised): 14 s on 4 vCPUs (AMD EPYC 9R45).", "PBEsol+U relaxation, 2 runs (38 atoms, spin-polarised): 4 s (140 k-points, 2 steps) and 8 s (36 k-points, 16 steps) on one H100 GPU.", "PBEsol+U relaxation (38 atoms, 36 k-points, spin-polarised, 2 steps): 22 s on 4 vCPUs (Intel Xeon 6975P-C).", "PBEsol+U single point with band energies, 3 runs (38 atoms, 140 k-points, spin-polarised): from 4 s (bands at 15 k-points) to 4 s (bands at 111 k-points) on one H100 GPU, summing to 11 s.", "PBEsol+U DFPT Γ-point phonons, permittivity and Born charges with their ground state (38 atoms, 48 k-points, further k-points of its own for the field's response, spin-polarised): 2.1 min on 16 vCPUs (AMD EPYC).", "Together these used 14 vCPU-hours and 23 s of an H100."]}}